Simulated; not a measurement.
{"formula": "Sr3ZnIn2", "space_group": "Cmmm", "property": "Bader charges", "method": {"name": "r²SCAN, with Bader's analysis of the density", "program": "our DFT code", "known_error": "In our tests on over 100 crystals, our DFT code's and VASP's mean charges of an element differed by 0.01 e in the median, and by about 0.3 e at most, in perchlorates, where our DFT code's match a calculation with all the electrons."}, "notes": ["A Bader charge is not an oxidation state: in a salt it's usually smaller, and in an alloy it also counts how the atoms share the space.", "Our own script averages the atoms' charges, and gives any maximum of the density on a bond between two like atoms of a non-metal or metalloid to those atoms.", "Electrons between the atoms, as in an electride, count as an atom's unless the density has a maximum there."], "values": {"mean_charges_e": {"Sr": 1.27, "Zn": -1.2, "In": -1.3}, "mean_basin_volumes_Å3": {"Sr": 22.0, "Zn": 38.2, "In": 44.3}}, "structure": {"cell": {"a": 5.682, "b": 17.04, "c": 3.986}, "sites": [["Sr", "2a", 0, 0, 0], ["Sr", "4i", 0, 0.3399, 0], ["Zn", "2c", 0.5, 0, 0.5], ["In", "4j", 0, 0.1721, 0.5]], "relaxed_in": "r²SCAN", "starting_structure": "a calculated one from the Alexandria database"}, "ground_state": {"method": "r²SCAN", "program": "our DFT code", "energy_above_hull_meV_per_atom": 38, "magnetic_order": "none"}, "run_times": {"this_property": ["Our DFT code, r²SCAN single point with Bader charges (6 atoms, 432 k-points): 17 s on 4 vCPUs (AMD EPYC)."]}}